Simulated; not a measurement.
{"formula": "Ti2F13", "space_group": "P-1", "property": "magnetic ground state among collinear orders", "method": {"name": "r²SCAN+rVV10", "program": "dft", "known_error": "On oxides and halides that come out as metals without a U in our tests, it told rightly whether a magnet has a net moment or is an antiferromagnet in 25 of 44, and gave moments to 32 of 38 that have no magnetic order. Its competing phases and elements may have used any of our builds. Put on one zero, their energies agreed within 0.13 meV per atom in nine of ten, but about one magnetic run in fifty ended in another state."}, "notes": ["The moments are spins alone, and a site's is that within a sphere whose radius is about 0.4 of its atom's shortest bond.", "A label such as F1 counts that element's sites, in the structure's order.", "DFT overbinds the F₃⁻ ion. In our test of the free ion, F⁻ and F₂ bind by 1.03 eV in CCSD(T), but by 1.76 in r²SCAN and 1.24 in HSE06. So a crystal that holds it can seem more stable than it is, by about that difference for each ion. In our tests on three salts of Br₃⁻ and I₃⁻, which are measured from the solid halogens, r²SCAN and HSE06 differed by under 0.1 eV, against 0.6 to 0.7 for those of F₃⁻.", "r²SCAN+rVV10 can give a metal moments that are too large, or that the real one lacks, and can choose the wrong order."], "caution": "Some of these results are doubtful; see the notes after them.", "values": {"magnetic_order": "ferromagnetic", "kind_of_order_is_decided_in_this_method": false, "net_moment_μB_per_formula_unit": 1.0, "magnetisation_T": 0.056, "site_moments_μB": {"F1": 0.13, "F2": 0.19, "F6": 0.07, "F7": 0.11}, "spin_polarisation_at_fermi_level_percent": -100, "whole_band_gap_of_the_insulating_spin_eV": 3.03, "list_of_orders": [{"order": "parallel spins", "energy_meV_per_magnetic_atom": -2.0}, {"order": "spins opposed in none of the F2–F2 pairs at 3.30 Å, all at 4.47 Å, all at 4.78 Å and all at 4.97 Å", "energy_meV_per_magnetic_atom": -1.0}, {"order": "spins opposed in none of the F2–F2 pairs at 3.30 Å, none at 4.47 Å, none at 4.78 Å and all at 4.97 Å", "energy_meV_per_magnetic_atom": -0.8}, {"order": "spins opposed in none of the F2–F2 pairs at 3.30 Å, all at 4.47 Å, none at 4.78 Å and none at 4.97 Å", "energy_meV_per_magnetic_atom": 0.4}, {"order": "spins opposed in all of the F2–F2 pairs at 3.30 Å, all at 4.47 Å, none at 4.78 Å and none at 4.97 Å", "energy_meV_per_magnetic_atom": 18.0}]}, "structure": {"cell": {"a": 4.959, "b": 6.098, "c": 7.604, "alpha": 67.86, "beta": 79.38, "gamma": 78.91}, "sites": [["Ti", "2i", 0.2046, 0.8227, 0.4076], ["F", "1a", 0, 0, 0], ["F", "2i", 0.0361, 0.1108, 0.1603], ["F", "2i", 0.0957, 0.6307, 0.3188], ["F", "2i", 0.1762, 0.1173, 0.4698], ["F", "2i", 0.3494, 0.6312, 0.6142], ["F", "2i", 0.3823, 0.5369, 0.052], ["F", "2i", 0.5055, 0.9093, 0.2431]], "relaxed_in": "r²SCAN+rVV10", "starting_structure": "a calculated one from the Alexandria database"}, "ground_state": {"method": "r²SCAN+rVV10", "program": "dft", "energy_above_hull_meV_per_atom": 142}, "notes_on_the_results": {"notes": ["By their coarse meshes of k-points, the list's energies can be several meV off.", "The polarisation is averaged over about 0.1 eV, and is negative since it favours the minority spin.", "The magnetic order is undecided, since the lowest states are too close to rank with confidence. One of them has opposed spins and no net moment, and the values are for another.", "This is the lowest state found from 16 collinear starts. The list's distances and energies, per magnetic atom, are from rougher runs with fewer k-points, on the structure relaxed from parallel spins. With the two compared states relaxed and with the full k-points, the best other state lies 0.7 meV per magnetic atom higher. The list leaves out further states, from +1.0 up. The atoms that count as magnetic here are 38% of the F.", "It is a half-metal, with its gap in the majority spin. The crystal's carriers and moments are those of holes in its anions' p bands. A functional without exact exchange spreads such holes too far, and so can a hybrid on the same symmetric structure. A real crystal would probably trap them, on single anions or in bonds between two, and not be a magnetic metal."]}}